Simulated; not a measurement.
{"formula": "Zr2Pd2GaBi", "space_group": "I-42d", "property": "phonon spectrum", "method": {"name": "harmonic phonons by finite displacements in r²SCAN", "program": "The DFT code for the forces and phonopy 4.13 for the interpolation, with our own scripts for the force constants and sums", "known_error": "In our tests of r²SCAN on insulators without moments, the highest optical frequency at Γ, without any longitudinal shift, was typically 1.3% from the measured one (91 crystals) and the entropy at 298 K 1.2% (62), with nine in ten within about 6 and 4%, but one soft polar mode was 30% too low."}, "notes": ["The force constants are from frozen waves at 4 distinct wavevectors, on a superlattice that is at least 12 Å across.", "The LO–TO splitting is from Born charges and ε∞ found by perturbation theory with r²SCAN.", "The optical frequencies at Γ are without the shift of the longitudinal modes.", "The sums over the modes are given whether or not the crystal survives to each temperature, and leave out anharmonicity and thermal expansion.", "An instability between the calculated wavevectors could be missed, as could a weak one to a uniform strain.", "The Debye temperature is that of a Debye spectrum with the same mean frequency, and can lie far from the usual one, which rests on the sound waves.", "The dispersion's lines are in the reciprocal axes of the conventional cell, and run from Γ up to the wave that doubles the primitive cell. A point with * is interpolated, which is least sure for the lowest branches, and can make a real mode imaginary. At ζ = 0 the longitudinal modes have their shift for that direction.", "Wavevectors q are in the reciprocal axes of the conventional cell.", "The vibrations are calculated without spin–orbit coupling, which can shift them with such heavy atoms.", "The remaining notes are on the crystal's structure and ground state.", "The ground state's two gaps alone don't show whether spin–orbit coupling has inverted the bands.", "Without spin–orbit coupling, the gap in r²SCAN of a compound of Pb, Bi or Po can be far wider than the real one, as it is in PbTe and Bi₂Te₃."], "values": {"has_imaginary_modes": false, "highest_frequency_cm-1": 225, "optical_frequencies_at_gamma_cm-1": [84, 84, 84, 104, 106, 106, 116, 116, 126, 126, 131, 131, 138, 138, 138, 157, 162, 163, 163, 171, 176, 182, 182, 186, 187, 187, 192, 204, 206, 214, 214, 216, 216], "highest_longitudinal_frequency_at_gamma_cm-1": 225, "frequencies_at_zone_boundary_cm-1": {"q = (1/2, 0, 1/2)": [59, 65, 70, 72, 88, 92, 96, 99, 114, 114, 122, 123, 126, 128, 135, 138, 142, 150, 151, 152, 159, 165, 168, 170, 172, 182, 183, 190, 198, 202, 204, 206, 207, 215, 217, 221], "q = (0, 0, 1)": [61, 61, 61, 61, 93, 93, 103, 103, 110, 110, 112, 112, 127, 127, 130, 130, 150, 150, 154, 154, 154, 154, 165, 165, 184, 184, 184, 184, 206, 206, 209, 209, 213, 213, 216, 216], "q = (1/2, 1/2, 0)": [75, 75, 75, 75, 80, 80, 92, 92, 116, 116, 126, 126, 138, 138, 144, 144, 148, 148, 152, 152, 164, 164, 166, 166, 177, 177, 180, 180, 198, 198, 204, 204, 211, 211, 220, 220]}, "dispersion_cm-1": {"(ζ, 0, 0)": {"ζ = 0": [0, 0, 0, 84, 84, 85, 104, 106, 106, 116, 116, 126, 127, 131, 131, 138, 138, 138, 157, 162, 163, 163, 171, 176, 182, 186, 187, 187, 188, 192, 204, 206, 214, 216, 216, 225], "ζ = 1/2*": [60, 63, 74, 78, 80, 90, 96, 103, 109, 112, 122, 124, 125, 132, 135, 138, 143, 149, 152, 154, 162, 163, 164, 169, 174, 179, 184, 191, 195, 200, 207, 207, 207, 214, 218, 220], "ζ = 1": [61, 61, 61, 61, 93, 93, 103, 103, 110, 110, 112, 112, 127, 127, 130, 130, 150, 150, 154, 154, 154, 154, 165, 165, 184, 184, 184, 184, 206, 206, 209, 209, 213, 213, 216, 216]}, "(ζ, ζ, 0)": {"ζ = 0": [0, 0, 0, 84, 84, 85, 104, 106, 106, 116, 116, 126, 127, 131, 131, 138, 138, 138, 157, 162, 163, 163, 171, 176, 182, 186, 187, 187, 188, 192, 204, 206, 214, 216, 216, 225], "ζ = 1/4*": [38, 47, 80, 81, 87, 90, 93, 100, 101, 116, 121, 126, 130, 130, 134, 137, 141, 147, 155, 160, 160, 165, 170, 172, 180, 181, 184, 186, 191, 196, 206, 206, 213, 213, 215, 223], "ζ = 1/2": [75, 75, 75, 75, 80, 80, 92, 92, 116, 116, 126, 126, 138, 138, 144, 144, 148, 148, 152, 152, 164, 164, 166, 166, 177, 177, 180, 180, 198, 198, 204, 204, 211, 211, 220, 220]}, "(0, 0, ζ)": {"ζ = 0": [0, 0, 0, 84, 84, 84, 105, 106, 106, 116, 116, 126, 126, 131, 131, 138, 138, 138, 157, 163, 163, 163, 171, 181, 182, 182, 186, 187, 187, 192, 206, 214, 214, 215, 216, 216], "ζ = 1/2*": [33, 33, 58, 79, 79, 89, 103, 104, 104, 112, 112, 124, 124, 133, 135, 141, 143, 143, 145, 160, 161, 161, 165, 170, 182, 182, 186, 186, 199, 201, 207, 213, 214, 214, 216, 216], "ζ = 1": [61, 61, 61, 61, 93, 93, 103, 103, 110, 110, 112, 112, 127, 127, 130, 130, 150, 150, 154, 154, 154, 154, 165, 165, 184, 184, 184, 184, 206, 206, 209, 209, 213, 213, 216, 216]}}, "density_of_states": {"bin_width_cm-1": 20, "percent_of_modes": [0, 1, 2, 7, 10, 8, 15, 15, 12, 12, 17, 2]}, "mean_frequency_cm-1": 147, "mean_frequency_by_element_cm-1": {"Zr": 165, "Pd": 147, "Ga": 151, "Bi": 107}, "debye_temperature_of_the_mean_frequency_K": 282, "widest_gap_cm-1": 0, "zero_point_energy_meV_per_atom": 27.3, "vibrational_free_energy_meV_per_atom": {"50 K": 27, "100 K": 23, "200 K": 2, "298 K": -30, "600 K": -171, "1000 K": -418}, "vibrational_entropy_J_per_K_mol_atoms": {"50 K": 3.6, "100 K": 12.4, "200 K": 26.5, "298 K": 35.7, "600 K": 52.8, "1000 K": 65.4}, "isochoric_heat_capacity_J_per_K_mol_atoms": {"50 K": 7.9, "100 K": 17.3, "200 K": 22.6, "298 K": 23.8, "600 K": 24.7, "1000 K": 24.8}, "isochoric_specific_heat_at_298_K_J_per_g_K": 0.212, "mean_on_site_force_constant_N_per_m": {"Zr": 158, "Pd": 149, "Ga": 99, "Bi": 161}, "rms_displacement_along_one_axis_at_298_K_Å": {"Zr": 0.071, "Pd": 0.075, "Ga": 0.081, "Bi": 0.071}, "rms_displacement_along_one_axis_at_0_K_Å": {"Zr": 0.036, "Pd": 0.035, "Ga": 0.042, "Bi": 0.03}, "rms_displacement_by_axis_at_298_K_Å": {"Zr": {"c": 0.07, "perpendicular to c": 0.072}, "Pd": {"c": 0.075, "perpendicular to c": 0.075}, "Ga": {"c": 0.078, "perpendicular to c": 0.082}, "Bi": {"c": 0.073, "perpendicular to c": 0.07}}}, "structure": {"cell": {"a": 6.332, "c": 12.609}, "sites": [["Zr", "8c", 0, 0, 0.2434], ["Pd", "8d", 0.237, 0.25, 0.125], ["Ga", "4a", 0, 0, 0], ["Bi", "4b", 0, 0, 0.5]], "relaxed_in": "r²SCAN", "starting_structure": "a calculated one from the Open Quantum Materials Database"}, "ground_state": {"method": "r²SCAN", "program": "dft", "energy_above_hull_meV_per_atom": 0, "magnetic_order": "none"}, "notes_on_the_results": {"notes": ["The zone's boundary is listed only where a wave doubles the cell. The softest mode there has 50% of its kinetic energy on Bi, 28% on Pd and 20% on Zr.", "The spectrum has no gap wider than 6 cm⁻¹."]}, "run_times": {"this_property": ["r²SCAN single point (12 atoms, 256 k-points): 49 s on 4 vCPUs (Intel Xeon).", "r²SCAN single point, 45 runs: from 34 s (12 atoms, 256 k-points) to 5.6 min (24 atoms, 128 k-points) on 16 vCPUs (Intel Xeon), summing to 86 min.", "r²SCAN DFPT permittivity and Born charges with their ground state (12 atoms, 147 k-points, 320-point k-mesh for the field's response in a reduced basis): 14 min on 16 vCPUs (Intel Xeon).", "phonopy, phonon spectrum and thermal properties from given force constants (12 atoms): 2 s on 4 vCPUs (AMD EPYC).", "phonopy, phonon density of states from given force constants (12 atoms): 1 s on 4 vCPUs (AMD EPYC).", "phonopy, phonon dispersion from given force constants (12 atoms): 1 s on 4 vCPUs (AMD EPYC).", "Together these used 27 vCPU-hours."]}}